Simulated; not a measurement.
{"formula": "K2TiF6", "space_group": "P6_3mc", "property": "band gap", "method": {"name": "HSE06, without phonons or spin–orbit coupling, but for the values that name the coupling", "program": "dft", "known_error": "We have no test on such crystals, and in our tests on other compounds of early transition metals HSE06 was usually wider than the measured gap, mostly an edge of absorption, by 0.4 to 1.0 eV."}, "values": {"band_gap_eV": 7.21, "gap_type": "direct", "valence_top_at": "Γ", "conduction_bottom_at": "Γ", "least_direct_gap_eV": 7.21, "band_gap_with_spin_orbit_eV": 7.19}, "structure": {"cell": {"a": 5.784, "c": 9.248}, "sites": [["K", "2a", 0, 0, 0], ["K", "2b", "1/3", "2/3", 0.2263], ["Ti", "2b", "1/3", "2/3", 0.8389], ["F", "6c", 0.1758, 0.8242, 0.731], ["F", "6c", 0.4837, 0.5163, 0.9595]], "relaxed_in": "r²SCAN", "starting_structure": "a calculated one from the Materials Cloud three-dimensional crystals database, as copied in the data set Massive Atomic Diversity"}, "ground_state": {"method": "r²SCAN", "program": "dft", "energy_above_hull_meV_per_atom": 11, "band_gap_eV": 5.54, "magnetic_order": "none"}, "notes_on_the_results": {"notes": ["The gap with spin–orbit coupling is HSE06's, less the 0.02 eV that the coupling takes from the gap in r²SCAN on this structure.", "The remaining notes are on the crystal's structure and ground state.", "The crystal lies 11 meV per atom above another structure of this formula, a measured one (COD 2310962) in space group P-3m1."]}, "run_times": {"this_property": ["HSE06 single point with band energies (18 atoms, 32 k-points, bands at 3 k-points): 76 s on 16 vCPUs (AMD EPYC).", "r²SCAN+SOC single point with band energies (18 atoms, 48 k-points, with a search for the band edges over many further k-points): 28 s on 16 vCPUs (AMD EPYC).", "Together these used 28 vCPU-minutes.", "Of these, the runs added for a study of the band edges with spin–orbit coupling (methods run: r²SCAN+SOC) used 7.5 vCPU-minutes.", "A calculation may also rest on runs that weren't added for it."]}}